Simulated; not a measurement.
{"formula": "BiInBr6", "space_group": "C2", "property": "relaxed structure and formation energy", "method": {"name": "r²SCAN+rVV10", "program": "dft", "known_error": "On layered crystals in our tests, it missed measured formation enthalpies by 0.08 eV per atom and volumes by 1.9% on average. Its competing phases and elements may have used any of our builds. Put on one zero, their energies agreed within 0.13 meV per atom in nine of ten, but about one magnetic run in fifty ended in another state."}, "notes": ["A learned potential took the relaxation's first steps, and DFT finished it. No distortion of lower symmetry was looked for, except any that an order of spins or orbitals brings, so the crystal may be unstable against one.", "The values with spin–orbit coupling rest on a further run, with no atom moved. All the others leave it out. In our tests on four compounds of Pb, formation energies lay 0.12 eV per atom below measured enthalpies on average without the coupling, and 0.03 below with it.", "The hull is built from a list of measured and predicted phases of these elements, in the same method. Most of those were relaxed by a learned potential and then loosely by DFT, which in a few left the potential's cell as it was.", "Without spin–orbit coupling, which lowers free atoms of Tl, Pb, Bi and Po, the cohesive energy is too high.", "A label such as Br1 counts that element's sites, in the structure's order.", "Through its 6 Br, Bi shares edges with 3 In. Through its 6 Br, In shares edges with 3 Bi.", "Without spin–orbit coupling, the gap in r²SCAN+rVV10 of a compound of Pb, Bi or Po can be far wider than the real one, as it is in PbTe and Bi₂Te₃.", "With spin–orbit coupling a gap in r²SCAN+rVV10 is usually too narrow, so it needn't be nearer the real one than the gap without."], "caution": "Some of these results are doubtful; see the notes after them.", "values": {"formation_energy_eV_per_atom": -0.906, "energy_above_hull_meV_per_atom": 4, "cohesive_energy_eV_per_atom": 2.67, "band_gap_eV": 2.94, "gap_is_direct": false, "least_direct_gap_eV": 3.23, "density_g_per_cm3": 5.03, "volume_Å3_per_atom": 33.16, "magnetic_order": "none", "formation_energy_with_spin_orbit_eV_per_atom": -0.858, "band_gap_with_spin_orbit_eV": 2.43, "least_direct_gap_with_spin_orbit_eV": 2.71, "dimensions_of_bonding": 2, "is_polar": true, "nearest_neighbours_Å": {"In–Br": 2.69, "Bi–Br": 2.86}, "neighbours": {"Bi": "6 Br (2 at 2.86 and 4 at 2.87 Å) [BiBr₆ octahedron, angles 84 to 93°]", "In": "6 Br (2 at 2.69 and 4 at 2.70 Å) [InBr₆ octahedron]", "Br1": "1 In at 2.69 Å and 1 Bi at 2.86 Å (In–Br–Bi 93°)", "Br2": "1 In at 2.70 Å and 1 Bi at 2.87 Å (In–Br–Bi 92°)", "Br3": "1 In at 2.70 Å and 1 Bi at 2.87 Å (In–Br–Bi 92°)"}, "lowest_mixture_of_other_formulas": [{"formula": "BiBr3", "space_group": "C2/m", "share_of_atoms": 0.5, "formation_energy_eV_per_atom": -0.814, "structure_is_from": "the Materials Project"}, {"formula": "InBr3", "space_group": "C2/m", "share_of_atoms": 0.5, "formation_energy_eV_per_atom": -1.007, "structure_is_from": "the Materials Project"}], "energy_above_that_mixture_meV_per_atom": 4}, "structure": {"cell": {"a": 6.952, "b": 12.061, "c": 6.727, "beta": 109.81}, "sites": [["Bi", "2a", 0, 0, 0], ["In", "2a", 0, 0.3324, 0], ["Br", "4c", 0.2338, 0.332, 0.7533], ["Br", "4c", 0.2371, 0.176, 0.2549], ["Br", "4c", 0.2389, 0.4893, 0.2514]], "relaxed_in": "r²SCAN+rVV10", "before_relaxation": {"source": "a calculated one from the Open Quantum Materials Database", "space_group": "C2", "cell": {"a": 7.117, "b": 12.341, "c": 7.082, "beta": 110.09}, "sites": [["Bi", "2a", 0, 0, 0], ["In", "2a", 0, 0.3329, 0], ["Br", "4c", 0.2279, 0.338, 0.7606], ["Br", "4c", 0.2303, 0.1759, 0.2421], ["Br", "4c", 0.2454, 0.4852, 0.2417]]}}, "notes_on_the_results": {"notes": ["The strongest bonds, judged by their lengths, form layers, and the shortest contact between those is Br–Br at 3.83 Å.", "The formation energy is relative to rhombohedral Bi, fcc In and solid Br₂.", "Learned potentials relaxed some other structures of this formula and put them higher, and DFT didn't calculate them, so one may still be lower.", "No moments survive from a start with parallel spins.", "The band gap is indirect, from a point near k = (0.23, 0.04, 0.2) to a point near k = (0.61, 0, −0.53). The least direct gap lies at a point near k = (0.05, 0.3, 0.05). Here k is in the reciprocal axes of the conventional cell."]}, "run_times": {"relaxation_and_ground_state": ["The learned potential PET-MAD, first guess at the structure, which DFT may not use (8 atoms): 11 s on 4 vCPUs (Intel Xeon).", "r²SCAN+rVV10 single point, 2 runs (8 atoms): 11 s (3×3×3 k-mesh) and 18 s (36 k-points, spin-polarised) on 4 vCPUs (Intel Xeon).", "r²SCAN+rVV10 relaxation (8 atoms, 36 k-points, 6 steps): 41 s on 4 vCPUs (Intel Xeon).", "r²SCAN+rVV10 relaxation (8 atoms, 135 k-points, 2 steps): 5 s on 16 vCPUs (AMD EPYC).", "r²SCAN+rVV10 single point with band energies (8 atoms, 36 k-points, bands at 70 k-points): 6 s on 16 vCPUs (AMD EPYC).", "r²SCAN+rVV10 single point with band energies, 2 runs (8 atoms, 36 k-points): 22 s (bands at 58 k-points) and 27 s (bands at 51 k-points) on 4 vCPUs (Intel Xeon).", "r²SCAN+rVV10+SOC single point with band energies, 2 runs (8 atoms, 3×3×3 k-mesh): 5 s (bands at 13 k-points) and 11 s (with a search for the band edges over many further k-points) on 16 vCPUs (AMD EPYC).", "Together these used 16 vCPU-minutes."]}}